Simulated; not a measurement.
{"formula": "Y2HfO5", "space_group": "Pnma", "property": "relaxed structure and formation energy", "method": {"name": "r²SCAN", "program": "dft", "known_error": "On oxides and halides in our tests, it missed measured formation enthalpies by 0.07 eV per atom and volumes by 1% on average. Its competing phases and elements may have used any of our builds. Put on one zero, their energies agreed within 0.13 meV per atom in nine of ten, but about one magnetic run in fifty ended in another state."}, "notes": ["A learned potential took the relaxation's first steps, and DFT finished it. No distortion of lower symmetry was looked for, except any that an order of spins or orbitals brings, so the crystal may be unstable against one.", "The values with spin–orbit coupling rest on a further run, with no atom moved. All the others leave it out.", "The hull is built from a list of measured and predicted phases of these elements, in the same method. Most of those were relaxed by a learned potential and then loosely by DFT, which in a few left the potential's cell as it was.", "In our tests the cohesive energies of 22 transition metals missed by 0.4 eV per atom on average, and a compound carries its elements' errors in proportion.", "A label such as Y1 counts that element's sites, in the structure's order.", "The formation energy is relative to hcp Y (ferromagnetic in r²SCAN, unlike the real metal; the moments lower that metal by about 40 meV per Y atom), hcp Hf and O₂ molecules.", "The relaxed crystal is itself among the listed phases, one from the Materials Project.", "The gap in r²SCAN is typically 20 to 30% too narrow, by our tests."], "structure": {"cell": {"a": 7.484, "b": 3.73, "c": 15.696}, "sites": [["Y", "4c", 0.0967, 0.25, 0.0887], ["Y", "4c", 0.1374, 0.25, 0.7406], ["Hf", "4c", 0.1266, 0.25, 0.4285], ["O", "4c", 0.3033, 0.25, 0.3309], ["O", "4c", 0.3591, 0.25, 0.5041], ["O", "4c", 0.4077, 0.25, 0.1545], ["O", "4c", 0.3986, 0.25, 0.6795], ["O", "4c", 0.4051, 0.25, 0.9688]], "relaxed_in": "r²SCAN", "before_relaxation": {"source": "a calculated one from the Materials Project", "space_group": "Pnma", "cell": {"a": 7.461, "b": 3.734, "c": 15.65}, "sites": [["Y", "4c", 0.0944, 0.25, 0.089], ["Y", "4c", 0.1412, 0.25, 0.7399], ["Hf", "4c", 0.1238, 0.25, 0.4284], ["O", "4c", 0.2984, 0.25, 0.3301], ["O", "4c", 0.3566, 0.25, 0.5037], ["O", "4c", 0.4026, 0.25, 0.1534], ["O", "4c", 0.4034, 0.25, 0.6791], ["O", "4c", 0.41, 0.25, 0.9663]]}}, "values": {"formation_energy_eV_per_atom": -3.842, "energy_above_hull_meV_per_atom": 33, "cohesive_energy_eV_per_atom": 7.44, "band_gap_eV": 4.29, "gap_is_direct": true, "least_direct_gap_eV": 4.29, "density_g_per_cm3": 6.61, "volume_Å3_per_atom": 13.69, "magnetic_order": "none", "formation_energy_with_spin_orbit_eV_per_atom": -3.841, "band_gap_with_spin_orbit_eV": 4.3, "least_direct_gap_with_spin_orbit_eV": 4.3, "dimensions_of_bonding": 3, "is_polar": false, "nearest_neighbours_Å": {"Hf–O": 1.98, "Y–O": 2.18}, "neighbours": {"Y1": "8 O (7 at 2.30 to 2.55 and 1 at 2.98 Å) [distorted YO₈ cube]", "Y2": "6 O (2 at 2.18, 2 at 2.33 and 2 at 2.38 Å) [YO₆ octahedron, angles 75 to 107°]", "Hf": "6 O at 1.98 to 2.31 Å", "O1, O2 and O3": "1 Hf at 2.02 to 2.11 Å and 3 Y at 2.30 to 2.55 Å", "O4": "4 Y (2 at 2.18 and 2 at 2.35 Å)", "O5": "3 Hf (2 at 1.98 and 1 at 2.31 Å, the nearest two 140° apart) and 1 Y at 2.98 Å"}, "shortest_distances_of_other_pairs_Å": {"Hf–Hf": 3.48, "Y–Hf": 3.53, "Y–Y": 3.62}, "lowest_mixture_of_other_formulas": [{"formula": "Y4Hf3O12", "space_group": "P-1", "share_of_atoms": 0.792, "formation_energy_eV_per_atom": -3.875, "structure_is_from": "our own calculations"}, {"formula": "Y2O3", "space_group": "Ia-3", "share_of_atoms": 0.208, "formation_energy_eV_per_atom": -3.871, "structure_is_from": "the Materials Project"}], "energy_above_that_mixture_meV_per_atom": 33}, "notes_on_the_results": {"notes": ["Through its 8 O, Y1 shares edges with 8 Y and 4 Hf. Through its 6 O, Y2 shares edges with 6 Y, and corners with 2 Y (Y–O–Y 119°) and 4 Hf. Through its 6 O, Hf shares edges with 4 Y and 2 Hf, and corners with 4 Y and 2 Hf (Hf–O–Hf 140°).", "Learned potentials relaxed some other structures of this formula and put them higher, and DFT didn't calculate them, so one may still be lower. The nearest are in space groups Cmcm and C2/c, and are estimated to lie about 20 and 35 meV per atom higher.", "No moments survive from a start with parallel spins.", "The band gap is direct, at Γ."]}, "run_times": {"relaxation_and_ground_state": ["The learned potential PET-MAD, first guess at the structure, which DFT may not use (32 atoms): 13 s on 4 vCPUs (AMD EPYC).", "r²SCAN single point, 2 runs (32 atoms): 20 s (16 k-points) and 42 s (24 k-points, spin-polarised) on 4 vCPUs (AMD EPYC).", "r²SCAN single point (32 atoms, 100 k-points): 18 s on 16 vCPUs (AMD EPYC).", "r²SCAN relaxation (32 atoms, 24 k-points, 6 steps): 20 s on 16 vCPUs (AMD EPYC).", "r²SCAN single point with band energies (32 atoms, 24 k-points, bands at 57 k-points): 23 s on 16 vCPUs (AMD EPYC).", "r²SCAN single point with band energies (32 atoms, 24 k-points, bands at 4 k-points): 30 s on 4 vCPUs (AMD EPYC).", "r²SCAN+SOC single point with band energies, 2 runs (32 atoms, 16 k-points, bands at 9 k-points): 29 to 30 s each on 16 vCPUs (AMD EPYC).", "Together these used 39 vCPU-minutes."]}}